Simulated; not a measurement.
{"formula": "WMoSe4", "space_group": "Cmm2", "property": "dielectric response", "method": {"name": "r²SCAN perturbation theory for the field, and r²SCAN+rVV10 finite displacements for the vibrations, at 0 K", "program": "dft"}, "notes": ["In our tests on crystals that have gaps under 1.5 eV and no Pb or Bi, the electronic permittivity was up to 40% off.", "The indices and the reflectance, at normal incidence, hold well below the gap and above the vibrations, and the polarisability is by Clausius and Mossotti's relation. A single permittivity is a mean over directions, and the single index and the reflectance follow from the mean electronic permittivity. The principal indices are listed lowest first, and the birefringence is their spread.", "Tensors have x along a and y in the plane of a and b, and a Born tensor is that of the atom at its site's listed position, with a row for each direction of the field. An element's sites are numbered in the structure's order.", "The listed frequencies are harmonic, at Γ and transverse, with each degenerate set given once. Stability away from Γ wasn't calculated.", "The values leave out spin–orbit coupling."], "caution": "Some of these results are doubtful; see the notes after them.", "values": {"static_permittivity": 12.2, "electronic_permittivity": 12.0, "ionic_permittivity": 0.22, "refractive_index": 3.46, "principal_refractive_indices": [2.473, 3.85, 3.882], "birefringence": 1.408, "reflectance_below_the_gap": 0.305, "electronic_polarisability_Å3_per_formula_unit": 23.7, "static_permittivity_tensor": [[15.4, 0, 0], [0, 6.16, 0], [0, 0, 15.2]], "electronic_permittivity_tensor": [[15.1, 0, 0], [0, 6.12, 0], [0, 0, 14.8]], "born_charges_e": [{"site": "W", "mean": -0.71, "tensor": [[-0.99, 0, 0], [0, -0.41, 0], [0, 0, -0.73]]}, {"site": "Mo", "mean": -1.46, "tensor": [[-1.65, 0, 0], [0, -0.82, 0], [0, 0, -1.9]]}, {"site": "Se1", "mean": 0.6, "tensor": [[0.73, 0, 0], [0, 0.31, -0.01], [0, -0.04, 0.77]]}, {"site": "Se2", "mean": 0.48, "tensor": [[0.6, 0, 0], [0, 0.3, -0.05], [0, 0.02, 0.55]]}], "infrared_active_frequencies_cm-1": [104, 126, 148, 171, 206, 227, 242, 251, 258, 268, 287, 293, 341], "permittivity_that_each_adds": [0.0, 0.0, 0.01, 0.0, 0.0, 0.0, 0.02, 0.0, 0.04, 0.0, 0.07, 0.06, 0.01], "other_optical_frequencies_cm-1": [174, 192], "highest_polar_longitudinal_frequency_cm-1": 343}, "structure": {"cell": {"a": 3.311, "b": 13.329, "c": 5.713}, "sites": [["W", "2a", 0, 0, 0], ["Mo", "2b", 0, 0.5, 0.4978], ["Se", "4e", 0, 0.1247, 0.3323], ["Se", "4e", 0, 0.3756, 0.8327]], "relaxed_in": "r²SCAN+rVV10", "starting_structure": "a calculated one from the Open Quantum Materials Database"}, "ground_state": {"method": "r²SCAN+rVV10", "program": "dft", "energy_above_hull_meV_per_atom": 6, "magnetic_order": "none"}, "notes_on_the_results": {"notes": ["Light that passes straight through the layers has indices of 3.850 and 3.882, which differ by 0.031.", "For a field straight across the layers the static permittivity is 6.16. Of the 0.22 that the ions add to the mean permittivity, 0.07 comes from the vibration at 287 cm⁻¹ (kinetic energy 66% Mo and 34% Se), 0.06 from that at 293 cm⁻¹ (58% Mo and 42% Se) and 0.04 from that at 258 cm⁻¹ (62% Se and 35% W). The polar vibrations' mean frequency, weighted by what each adds and taken over inverse squares, is 278 cm⁻¹. That leaves out those under 242 cm⁻¹, which together add only 0.01.", "The lowest optical vibration's kinetic energy is 60% Se, 22% W and 18% Mo, and the highest one's 55% Mo and 39% Se.", "In this method a strain lowers the structure's energy, so it is mechanically unstable, and these values are for it undistorted.", "The remaining notes are on the crystal's structure and ground state.", "Another structure of this formula, one from the Materials Project in space group P-6m2, lies 5 meV per atom below the crystal.", "At its size, the gap in r²SCAN+rVV10 is typically 20 to 40% too narrow, by our tests, and can be under half the real one."], "on_the_method": {"known_error": "In our tests against measurements, in r²SCAN, electronic permittivities over 5, in transition metals' compounds, were typically 16% too high (12 crystals), and static ones under 20 in those compounds were 13% off (10, mostly measured at room temperature)."}}, "run_times": {"this_property": ["r²SCAN+rVV10 finite-difference Γ-point phonons with their ground state (6 atoms, 144 k-points): 41 s on 16 vCPUs (AMD EPYC).", "r²SCAN DFPT permittivity and Born charges with their ground state (6 atoms, 144 k-points, 144-point k-mesh for the density and further k-points of its own for the field's response): 24 s on 16 vCPUs (AMD EPYC).", "Together these used 17 vCPU-minutes."]}}